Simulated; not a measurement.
{"formula": "La5Nb2O12", "space_group": "C2/m", "property": "altermagnetism and spin splitting", "method": {"name": "r²SCAN", "program": "dft", "known_error": "Its classing of a given order agreed with a second analysis for all 137 antiferromagnets in our tests, so it is as sure as the calculated order and structure."}, "notes": ["The remaining notes are on the crystal's structure and ground state.", "r²SCAN can choose the wrong magnetic order, or give one to a crystal that really has none."], "caution": "The crystal's structure or ground state is in some doubt; see the notes after the results.", "values": {"is_altermagnet": false, "largest_spin_moment_within_a_sphere_μB": 0.2}, "structure": {"cell": {"a": 12.963, "b": 6.119, "c": 7.856, "beta": 107.49}, "sites": [["La", "2a", 0, 0, 0], ["La", "4i", 0.3078, 0, 0.1408], ["La", "4i", 0.3084, 0, 0.6691], ["Nb", "4h", 0, 0.2334, 0.5], ["O", "4i", 0.0016, 0, 0.6853], ["O", "4i", 0.4989, 0, 0.6722], ["O", "8j", 0.1561, 0.2495, 0.0789], ["O", "8j", 0.1577, 0.261, 0.5776]], "relaxed_in": "r²SCAN", "starting_structure": "a calculated one from the Alexandria database"}, "ground_state": {"method": "r²SCAN", "program": "dft", "energy_above_hull_meV_per_atom": 12, "magnetic_order": "antiferromagnetic"}, "notes_on_the_results": {"notes": ["In the calculated order, spins are parallel out to 2.86 Å, and opposed in all of the Nb–Nb pairs at 3.26 Å. The real crystal's pattern can be another.", "It isn't an altermagnet, since a translation takes one spin's atoms to the other's, which makes the two spins' bands the same at every k-point. None of the orders that were searched is one.", "The remaining notes are on the crystal's structure and ground state.", "Where a spin is spread over several atoms, as here, the gap in r²SCAN was typically about half of HSE06's in our tests."]}}